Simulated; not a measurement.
{"formula": "YRhAu2", "space_group": "I4/mmm", "property": "Mössbauer parameters", "of": {"nucleus": "197Au"}, "method": {"name": "r²SCAN", "program": "dft", "known_error": "Those of linear gold(I) were 11 to 38% too small, and those of square-planar gold(III) up to 1.9 mm/s off, most of all where the measured one is near zero."}, "notes": ["Spin–orbit coupling is left out, which can move the gradients at and beside Au. In our tests it moved some heavy elements' by next to nothing, and Bi's in Bi₂Se₃ by over half."], "values": {"sites": {"Au": {"isomer_shift_mm_per_s": null, "quadrupole_splitting_mm_per_s": 0.59, "Vzz_1e21_V_per_m2": 5.52, "asymmetry": 0, "Vzz_axis": "along c"}}}, "structure": {"cell": {"a": 4.008, "c": 9.047}, "sites": [["Y", "2a", 0, 0, 0], ["Rh", "2b", 0, 0, 0.5], ["Au", "4d", 0, 0.5, 0.25]], "relaxed_in": "r²SCAN", "starting_structure": "a calculated one from the Alexandria database"}, "ground_state": {"method": "r²SCAN", "program": "dft", "energy_above_hull_meV_per_atom": 20, "magnetic_order": "none"}, "notes_on_the_results": {"notes": ["The parameters are for atoms at rest. Velocities are for the γ ray of 77.3 keV. The splitting has the sign of eQVzz, for the ground level's tabulated quadrupole moment Q of +547 mb (Stone, IAEA, INDC(NDS)-0833, 2021).", "At Au the isomer shift comes out as +2.28 mm/s.", "By Löwdin's projections in the DFT code, Au's d orbitals hold 9.64 electrons, and dxy + dx²−y² − (dxz + dyz)/2 − dz² is +0.01, with z along the axis of Vzz. These counts move charge from anions to cations, so they compare only between sites with like neighbours, and to about 0.03 electron. A positive imbalance makes Vzz more positive, but uneven p orbitals, which aren't counted, often outweigh it.", "The isomer shift is against a source in Pt, from the density at the nucleus by a straight line that is fitted to the measured shifts of 12 sites. It misses those by nearly a fifth of their range, so the shift isn't given as a value."]}, "run_times": {"this_property": ["r²SCAN single point with electric field gradients (4 atoms, 16,000 k-points): 2.4 min on 4 vCPUs (Intel Xeon).", "r²SCAN single point with electric field gradients on a coarser k-mesh as a check (4 atoms, 5,400 k-points): 57 s on 4 vCPUs (Intel Xeon).", "r²SCAN single point (4 atoms, 3,200 k-points): 17 s on 4 vCPUs (AMD EPYC).", "Together these used 15 vCPU-minutes."]}}